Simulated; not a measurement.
{"formula": "Li2CaMg2Si2", "space_group": "R-3m", "property": "band gap", "method": {"name": "HSE06, without phonons or spin–orbit coupling, but for the values that name the coupling", "program": "dft", "known_error": "In our tests on 27 semiconductors to which it gave under 1 eV, HSE06 missed the measured gap by 0.2 eV on average."}, "notes": ["The change that spin–orbit coupling makes to the gap is from HSE06 made self-consistent with it.", "Coordinates of k are in the reciprocal axes of the conventional cell."], "structure": {"cell": {"a": 4.471, "c": 23.99}, "sites": [["Li", "6c", 0, 0, 0.4155], ["Ca", "3a", 0, 0, 0], ["Mg", "6c", 0, 0, 0.1333], ["Si", "6c", 0, 0, 0.249]], "relaxed_in": "r²SCAN", "starting_structure": "a calculated one, made by putting other elements into a structure from the Materials Project or the Crystallography Open Database and relaxing it with the learned potential PET-OMat"}, "values": {"band_gap_eV": 0.16, "gap_type": "indirect", "valence_top_at": "Γ", "conduction_bottom_at": "zone-boundary point k = (0, 0.5, 1)", "least_direct_gap_eV": 1.33, "least_direct_gap_at": "Γ", "band_gap_with_spin_orbit_eV": 0.14, "least_direct_gap_with_spin_orbit_eV": 1.32}, "ground_state": {"method": "r²SCAN", "program": "dft", "energy_above_hull_meV_per_atom": 15, "band_gap_eV": 0.05, "magnetic_order": "none"}, "run_times": {"this_property": ["HSE06 single point with band energies (7 atoms, 108 k-points, bands at 1 k-point): 16 s on 16 vCPUs (Intel Xeon).", "r²SCAN+SOC single point with band energies (7 atoms, 242 k-points, with a search for the band edges over many further k-points): 9 s on 16 vCPUs (Intel Xeon).", "HSE06+SOC single point (7 atoms, 108 k-points): 83 s on 16 vCPUs (Intel Xeon).", "Together these used 29 vCPU-minutes."]}}